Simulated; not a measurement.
{"formula": "SrP2O6", "space_group": "P-1", "property": "Bader charges", "method": {"name": "r²SCAN, with Bader's analysis of the density", "program": "our DFT code", "known_error": "In our tests on over 100 crystals, our DFT code's and VASP's mean charges of an element differed by 0.01 e in the median, and by about 0.3 e at most, in perchlorates, where our DFT code's match a calculation with all the electrons."}, "notes": ["Sites are numbered by element in the order of the structure's list, and are given only where an element's atoms differ by 0.05 e or more.", "A Bader charge is not an oxidation state: in a salt it's usually smaller, and in an alloy it also counts how the atoms share the space.", "Our own script averages the atoms' charges, and gives any maximum of the density on a bond between two like atoms of a non-metal or metalloid to those atoms.", "The remaining notes are on the crystal's structure and ground state.", "The gap in r²SCAN is typically 20 to 30% too narrow, by our tests."], "caution": "The crystal's structure or ground state is in some doubt; see the notes after the results.", "structure": {"cell": {"a": 5.726, "b": 7.207, "c": 7.432, "alpha": 110.71, "beta": 111.33, "gamma": 94.04}, "sites": [["Sr", "2i", 0.2009, 0.3289, 0.1754], ["P", "2i", 0.1952, 0.3221, 0.6815], ["P", "2i", 0.2472, 0.9408, 0.7233], ["O", "2i", 0.0592, 0.9668, 0.8216], ["O", "2i", 0.0934, 0.8047, 0.4722], ["O", "2i", 0.1749, 0.4571, 0.8793], ["O", "2i", 0.3155, 0.4146, 0.5763], ["O", "2i", 0.3504, 0.1548, 0.7253], ["O", "2i", 0.4707, 0.8558, 0.7978]], "relaxed_in": "r²SCAN", "starting_structure": "a calculated one from the Alexandria database"}, "values": {"mean_charges_e": {"Sr": 1.73, "P": 3.87, "O": -1.58}, "charges_of_unlike_sites_e": {"O1": -1.56, "O2": -1.62, "O3": -1.57, "O4": -1.56, "O5": -1.61, "O6": -1.55}, "mean_basin_volumes_Å3": {"Sr": 18.3, "P": 2.9, "O": 17.0}}, "ground_state": {"method": "r²SCAN", "program": "our DFT code", "energy_above_hull_meV_per_atom": 34, "magnetic_order": "none"}, "notes_on_the_results": {"notes": ["The basins leave out 3% of the cell, where the density is under 0.001 electrons per bohr³.", "The remaining notes are on the crystal's structure and ground state.", "The crystal's relaxation moved far from the starting structure.", "The crystal lies 34 meV per atom above another structure of this formula, a measured one (COD 8104077) in space group P2_1/c."]}, "run_times": {"this_property": ["Our DFT code, r²SCAN single point with Bader charges (18 atoms, 175 k-points): 15 s on 16 vCPUs (AMD EPYC)."]}}